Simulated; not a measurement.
{"formula": "ScCo5P3", "space_group": "Pnma", "property": "Bader charges", "method": {"name": "r²SCAN, with Bader's analysis of the density", "program": "our DFT code", "known_error": "In our tests on over 100 crystals, our DFT code's and VASP's mean charges of an element differed by 0.01 e in the median, and by about 0.3 e at most, in perchlorates, where our DFT code's match a calculation with all the electrons."}, "notes": ["Sites are numbered by element in the order of the structure's list, and are given only where an element's atoms differ by 0.05 e or more.", "A Bader charge is not an oxidation state: in a salt it's usually smaller, and in an alloy it also counts how the atoms share the space.", "Our own script averages the atoms' charges, and gives any maximum of the density on a bond between two like atoms of a non-metal or metalloid to those atoms.", "Electrons between the atoms, as in an electride, count as an atom's unless the density has a maximum there.", "The remaining notes are on the crystal's structure and ground state.", "r²SCAN can give a metal moments that are too large, or that the real one lacks, and can choose the wrong order."], "caution": "The crystal's structure or ground state is in some doubt; see the notes after the results.", "structure": {"cell": {"a": 11.525, "b": 3.564, "c": 10.06}, "sites": [["Sc", "4c", 0.202, 0.25, 0.0798], ["Co", "4c", 0.1755, 0.25, 0.7773], ["Co", "4c", 0.2, 0.25, 0.3819], ["Co", "4c", 0.4324, 0.25, 0.9645], ["Co", "4c", 0.4851, 0.25, 0.5934], ["Co", "4c", 0.49, 0.25, 0.2132], ["P", "4c", 0.1166, 0.25, 0.5789], ["P", "4c", 0.366, 0.25, 0.7648], ["P", "4c", 0.3908, 0.25, 0.4011]], "relaxed_in": "r²SCAN", "starting_structure": "a calculated one from the Materials Project"}, "values": {"mean_charges_e": {"Sc": 1.63, "Co": 0.09, "P": -0.69}, "charges_of_unlike_sites_e": {"Co1": 0.04, "Co2": 0.0, "Co3": 0.02, "Co4": -0.01, "Co5": 0.39, "P1": -0.6, "P2": -0.72, "P3": -0.74}, "mean_basin_volumes_Å3": {"Sc": 9.9, "Co": 10.3, "P": 13.9}}, "ground_state": {"method": "r²SCAN", "program": "our DFT code", "energy_above_hull_meV_per_atom": 0, "magnetic_order": "antiferromagnetic", "kind_of_order_is_decided_in_this_method": false}, "notes_on_the_results": {"notes": ["The remaining notes are on the crystal's structure and ground state.", "The magnetic order is undecided, since the lowest states are too close to rank with confidence."]}, "run_times": {"this_property": ["Our DFT code, r²SCAN single point with Bader charges (36 atoms, 240 k-points, spin-polarised): 4.5 min on 16 vCPUs (AMD EPYC)."]}}